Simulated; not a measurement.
{"formula": "Y3TaO7", "space_group": "C222_1", "property": "relaxed structure and formation energy", "method": {"name": "r²SCAN", "program": "dft", "known_error": "On oxides and halides in our tests, it missed measured formation enthalpies by 0.07 eV per atom and volumes by 1% on average. Its competing phases and elements may have used one too. Put on one zero, their energies agreed within 0.13 meV per atom in nine of ten, but about one magnetic run in fifty ended in another state."}, "notes": ["The values with spin–orbit coupling rest on a further run, with no atom moved. All the others leave it out.", "The hull is built from a list of measured and predicted phases of these elements, in the same method. Most of those were relaxed by a learned potential and then loosely by DFT, which in a few left the potential's cell as it was.", "In our tests the cohesive energies of 22 transition metals missed by 0.4 eV per atom on average, and a compound carries its elements' errors in proportion.", "A label such as Y1 counts that element's sites, in the structure's order.", "The formation energy is relative to hcp Y (ferromagnetic in r²SCAN, unlike the real metal; the moments lower that metal by about 40 meV per Y atom), bcc Ta and O₂ molecules.", "In a wide-gap oxide of Ti, V, Nb, Ta, Mo or W, the gap in r²SCAN is typically 0 to 15% below the measured edge of absorption, by our tests."], "caution": "Some of these results are doubtful; see the notes after them.", "values": {"formation_energy_eV_per_atom": -3.715, "energy_above_hull_meV_per_atom": 0, "cohesive_energy_eV_per_atom": 7.37, "band_gap_eV": 4.09, "gap_is_direct": false, "least_direct_gap_eV": 4.34, "density_g_per_cm3": 6.35, "volume_Å3_per_atom": 13.3, "magnetic_order": "none", "formation_energy_with_spin_orbit_eV_per_atom": -3.715, "band_gap_with_spin_orbit_eV": 4.02, "least_direct_gap_with_spin_orbit_eV": 4.27, "dimensions_of_bonding": 3, "is_polar": false, "nearest_neighbours_Å": {"Ta–O": 1.93, "Y–O": 2.2}, "neighbours": {"Y1": "8 O (6 at 2.31 to 2.38 and 2 at 2.98 Å) [distorted YO₈ cube]", "Y2": "7 O at 2.20 to 2.46 Å", "Ta": "6 O (2 at 1.93, 2 at 1.99 and 2 at 2.02 Å) [TaO₆ octahedron, angles 80 to 98°]", "O1 and O3": "4 Y at 2.20 to 2.38 Å", "O2": "2 Ta at 1.99 Å (139° apart) and 2 Y at 2.46 Å", "O4": "1 Ta at 1.93 Å and 3 Y (1 at 2.26, 1 at 2.41 and 1 at 2.98 Å)", "O5": "1 Ta at 2.02 Å and 3 Y (1 at 2.27, 1 at 2.36 and 1 at 2.40 Å)"}, "shortest_distances_of_other_pairs_Å": {"Y–Ta": 3.49, "Y–Y": 3.5, "Ta–Ta": 3.72}, "lowest_mixture_of_other_formulas": [{"formula": "YTaO4", "space_group": "P2/c", "share_of_atoms": 0.545, "formation_energy_eV_per_atom": -3.563, "structure_is_from": "the Materials Project"}, {"formula": "Y2O3", "space_group": "Ia-3", "share_of_atoms": 0.455, "formation_energy_eV_per_atom": -3.871, "structure_is_from": "the Materials Project"}], "energy_above_that_mixture_meV_per_atom": -12}, "measured": ["Measured at an unlisted temperature: a = 7.424 Å, b = 10.476 Å and c = 7.452 Å (Rossell, Journal of Solid State Chemistry 27, 115, 1979; COD 1525169). The relaxed volume is 1.0% larger. In the measured cell, the relaxed fractional coordinates put every atom within 0.29 Å of its measured place. One Ta atom's 6 nearest O in the measured crystal lie at a mean of 2.04 Å, and in the relaxed one the same atoms lie at a mean of 1.98 Å. Either the calculation or the measurement may be at fault, since published coordinates are often much less sure than the cell.", "Measured: volume 13.17 Å³/atom (diffraction)."], "structure": {"cell": {"a": 7.505, "b": 10.491, "c": 7.432}, "sites": [["Y", "4a", -0.0324, 0, 0], ["Y", "8c", 0.2328, 0.2675, 0.2579], ["Ta", "4a", 0.4982, 0, 0], ["O", "4b", 0, 0.1396, 0.25], ["O", "4b", 0, 0.433, 0.25], ["O", "4b", 0, 0.8712, 0.25], ["O", "8c", 0.1804, 0.3717, 0.5425], ["O", "8c", 0.2046, 0.3772, 0.9755]], "relaxed_in": "r²SCAN", "before_relaxation": {"source": "a measured one from the Crystallography Open Database", "space_group": "C222_1", "cell": {"a": 7.424, "b": 10.476, "c": 7.452}, "sites": [["Y", "4a", 0.006, 0, 0], ["Y", "8c", 0.2379, 0.264, 0.25], ["Ta", "4a", 0.5, 0, 0], ["O", "4b", 0, 0.149, 0.25], ["O", "4b", 0, 0.423, 0.25], ["O", "4b", 0, 0.87, 0.25], ["O", "8c", 0.185, 0.357, 0.528], ["O", "8c", 0.227, 0.392, 0.958]]}}, "notes_on_the_results": {"notes": ["DFT reaches this structure both by itself and after a learned potential has taken the relaxation's first steps. No distortion of lower symmetry was looked for, except any that an order of spins or orbitals brings, so the crystal may be unstable against one.", "Through its 8 O, Y1 shares edges with 10 Y and 2 Ta. Through its 7 O, Y2 shares edges with 7 Y and 2 Ta, and corners with 1 Y and 2 Ta. Through its 6 O, Ta shares edges with 6 Y, and corners with 4 Y and 2 Ta (Ta–O–Ta 139°).", "Another structure of this formula, one built by analogy with a form of Er₃TaO₇, in space group P-1, lies 1 meV per atom below the crystal, which counts as a tie, and has nearly the same volume.", "The relaxed crystal is itself among the listed phases, one from the Materials Project, and the Materials Project or the COD lists a sample in its space group.", "No moments survive from a start with parallel spins.", "The band gap is indirect, from the zone-boundary point k = (0, 1, 0) to Γ. The least direct gap lies at a point near k = (0.17, 0, 0). Here k is in the reciprocal axes of the conventional cell."]}, "run_times": {"relaxation_and_ground_state": ["r²SCAN single point, 4 runs (22 atoms): from 16 s (36 k-points, spin-polarised) to 54 s (128 k-points) on 4 vCPUs, summing to 1.9 min.", "r²SCAN relaxation (22 atoms, 36 k-points, 6 steps): 7 s on 16 vCPUs (AMD EPYC).", "r²SCAN relaxation (22 atoms, 3×3×3 k-mesh, 6 steps): 13 s on 4 vCPUs (AMD EPYC).", "r²SCAN single point with band energies (22 atoms, 36 k-points, bands at 53 k-points): 13 s on 16 vCPUs (AMD EPYC).", "r²SCAN single point with band energies, 3 runs (22 atoms, 36 k-points): from 13 s (bands at 8 k-points) to 41 s (bands at 7 k-points) on 4 vCPUs, summing to 85 s.", "r²SCAN+SOC single point with band energies (22 atoms, 3×3×3 k-mesh, bands at 12 k-points): 28 s on 16 vCPUs (AMD EPYC).", "Together these used 27 vCPU-minutes."]}}